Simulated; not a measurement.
{"formula": "Y2Co3AlGe4", "space_group": "P-4m2", "property": "magnetic moments under pressure", "method": {"name": "r²SCAN, from cells of slightly less and more volume with the shape and atoms relaxed, at 0 K", "program": "dft", "known_error": "In our tests of r²SCAN on three strongly magnetic metals, the net moment's fall with pressure was within 12% of the measured one in two of them, but three times too small in YFe₂, and in 29 crystals whose d ln m/d ln V was 1 or more, another meta-GGA found no magnetic order in half, and typically differed by a factor of two in the rest."}, "notes": ["The remaining notes are on the crystal's structure and ground state.", "r²SCAN puts the magnetic metals Cr, Fe and Co too low in energy beside many of their compounds, so one that has been made can seem unstable, most of all where that element is among its competing phases.", "r²SCAN can give a metal moments that are too large, or that the real one lacks, and can choose the wrong order."], "caution": "Some of these results are doubtful; see the notes after them.", "values": {"log_moment_slope_with_log_volume": 3.0, "hydrostatic_bulk_modulus_GPa": 119}, "structure": {"cell": {"a": 4.023, "c": 10.076}, "sites": [["Y", "2g", 0, 0.5, 0.266], ["Co", "1a", 0, 0, 0], ["Co", "2g", 0, 0.5, 0.619], ["Al", "1b", 0.5, 0.5, 0], ["Ge", "1c", 0.5, 0.5, 0.5], ["Ge", "1d", 0, 0, 0.5], ["Ge", "2g", 0, 0.5, 0.8467]], "relaxed_in": "r²SCAN", "starting_structure": "a calculated one from the Alexandria database"}, "ground_state": {"method": "r²SCAN", "program": "dft", "energy_above_hull_meV_per_atom": 96, "magnetic_order": "ferromagnetic"}, "notes_on_the_results": {"notes": ["With 2% less and more volume (steps of 0.02 in ln V), and the shape and atoms relaxed, in the same magnetic order, the pressure changes by +2.49 and −2.27 GPa, which is a bulk modulus of 119 GPa. Each 1% of volume changes a by 0.36% and c by 0.27%.", "The integral of the spin density's size, which is 0.19 μB per atom, changes by −6.20% when squeezed and by +5.80% when stretched, so d ln m/d ln V is 3.00. The net moment changes by −0.074 and +0.069 μB per formula unit.", "Its elastic constants didn't settle whether the structure is mechanically stable, and these results are for it with its symmetry kept."]}, "run_times": {"this_property": ["r²SCAN relaxation in a fixed cell, 5 runs (10 atoms, 576 k-points, spin-polarised): from 38 s to 1.9 min (both of those: 3 steps) on 16 vCPUs, summing to 5.0 min."]}}